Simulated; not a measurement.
{"formula": "Au3Bi4", "space_group": "C2/m", "property": "Mössbauer parameters", "of": {"nucleus": "197Au"}, "method": {"name": "r²SCAN+rVV10", "program": "dft", "known_error": "Those of linear gold(I) were 11 to 38% too small, and those of square-planar gold(III) up to 1.9 mm/s off, most of all where the measured one is near zero."}, "notes": ["Spin–orbit coupling is left out, which can move the gradients at and beside Au and Bi. In our tests it moved some heavy elements' by next to nothing, and Bi's in Bi₂Se₃ by over half.", "The line was fitted to shifts from −1.47 to +2.45 mm/s, so one outside that range may be further off."], "values": {"sites": {"Au1": {"isomer_shift_mm_per_s": null, "quadrupole_splitting_mm_per_s": 0.58, "Vzz_1e21_V_per_m2": 5.5, "asymmetry": 0.02, "Vzz_axis": "at 58° to its shortest bond (to Bi)"}, "Au2": {"isomer_shift_mm_per_s": null, "quadrupole_splitting_mm_per_s": 0.94, "Vzz_1e21_V_per_m2": 8.84, "asymmetry": 0.01, "Vzz_axis": "at 61° to its shortest bond (to Au)"}}}, "structure": {"cell": {"a": 7.376, "b": 4.238, "c": 12.105, "beta": 101.26}, "sites": [["Au", "2a", 0, 0, 0], ["Au", "4i", 0.1488, 0, 0.4454], ["Bi", "4i", 0.2931, 0, 0.8769], ["Bi", "4i", 0.4443, 0, 0.3281]], "relaxed_in": "r²SCAN+rVV10", "starting_structure": "a calculated one from the Alexandria database"}, "ground_state": {"method": "r²SCAN+rVV10", "program": "dft", "energy_above_hull_meV_per_atom": 23, "magnetic_order": "none"}, "notes_on_the_results": {"notes": ["The parameters are for atoms at rest. Velocities are for the γ ray of 77.3 keV. The splitting has the sign of eQVzz, for the ground level's tabulated quadrupole moment Q of +547 mb (Stone, IAEA, INDC(NDS)-0833, 2021). A site's number counts its element's sites in the structure's order.", "At Au1 the isomer shift comes out as +3.35 mm/s.", "At Au2 the isomer shift comes out as +2.71 mm/s.", "By Löwdin's projections in the DFT code, Au1's d orbitals hold 9.59 electrons, and dxy + dx²−y² − (dxz + dyz)/2 − dz² is −0.02, with z along the axis of Vzz; Au2's d orbitals hold 9.65 electrons, and dxy + dx²−y² − (dxz + dyz)/2 − dz² is −0.03, with z along the axis of Vzz. These counts move charge from anions to cations, so they compare only between sites with like neighbours, and to about 0.03 electron. A positive imbalance makes Vzz more positive, but uneven p orbitals, which aren't counted, often outweigh it.", "The isomer shift is against a source in Pt, from the density at the nucleus by a straight line that is fitted to the measured shifts of 12 sites. It misses those by nearly a fifth of their range, so the shift isn't given as a value.", "The remaining notes are on the crystal's structure and ground state.", "The crystal's structure is within 0.1 Å of space group R-3m."]}, "run_times": {"this_property": ["r²SCAN+rVV10 single point with electric field gradients (7 atoms, 2,166 k-points): 53 s on 16 vCPUs (Intel Xeon).", "r²SCAN+rVV10 single point with electric field gradients on a coarser k-mesh as a check (7 atoms, 1,125 k-points): 2.7 min on 4 vCPUs (Intel Xeon).", "r²SCAN+rVV10 single point (7 atoms, 540 k-points): 17 s on 16 vCPUs (AMD EPYC).", "Together these used 29 vCPU-minutes."]}}